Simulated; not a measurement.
{"formula": "NaAu3TiSe4", "space_group": "P-43m", "property": "band gap", "method": {"name": "HSE06, without phonons or spin–orbit coupling, but for the values that name the coupling", "program": "dft", "known_error": "In our tests on 150 semiconductors to which it gave 1 to 4 eV, HSE06 missed the measured gap by 0.3 eV on average, and was up to about 1 eV too narrow in ionic ones."}, "notes": ["The change that spin–orbit coupling makes to the gap is from HSE06 made self-consistent with it."], "structure": {"cell": {"a": 6.115}, "sites": [["Na", "1a", 0, 0, 0], ["Au", "3c", 0, 0.5, 0.5], ["Ti", "1b", 0.5, 0.5, 0.5], ["Se", "4e", 0.2679, 0.2679, 0.2679]], "relaxed_in": "r²SCAN+rVV10", "starting_structure": "a calculated one from the Open Quantum Materials Database"}, "values": {"band_gap_eV": 1.01, "gap_type": "indirect", "valence_top_at": "R", "conduction_bottom_at": "Γ", "least_direct_gap_eV": 1.51, "least_direct_gap_at": "Γ", "band_gap_with_spin_orbit_eV": 0.98, "least_direct_gap_with_spin_orbit_eV": 1.33}, "ground_state": {"method": "r²SCAN+rVV10", "program": "dft", "energy_above_hull_meV_per_atom": 130, "band_gap_eV": 0.38, "band_gap_with_spin_orbit_eV": 0.32, "magnetic_order": "none"}, "run_times": {"this_property": ["HSE06 single point with band energies, 2 runs (9 atoms): 6 s (3×3×3 k-mesh, bands at 1 k-point) and 43 s (5×5×5 k-mesh, bands at 3 k-points) on 16 vCPUs.", "HSE06+SOC single point with band energies (9 atoms, 3×3×3 k-mesh, bands at 1 k-point): 93 s on 16 vCPUs (Intel Xeon).", "Together these used 38 vCPU-minutes."]}}